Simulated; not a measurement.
{"formula": "Ca2MgO3", "space_group": "P-3m1", "property": "point defect", "of": {"defect": "Ca vacancy"}, "method": {"name": "r²SCAN supercell at one k-point, searched from several starting structures in PBEsol, corrected for its size, and set against HSE06's band edges", "program": "VASP 6.6.1, with our DFT code for the band edges and the permittivity, and pydefect 0.10.1 for the correction", "known_error": "This sort of defect wasn't checked systematically, but donors' levels deeper than 0.1 eV were 0.4 eV from measured ones on average, and anion vacancies' 0.6 eV, and localised holes were up to 0.8 eV too deep; formation energies were 0.5 eV off for Schottky and Frenkel pairs, nearly all in halides, and a like calculation of neutral oxygen vacancies was 0.8 eV off."}, "notes": ["Charges from +4 to −2 were calculated, in a supercell of 54 atoms whose images lie 9.8 Å apart. There, at one mean-value k-point, away from Γ, VASP relaxed 36 defect structures with PBEsol, and then, with r²SCAN, the best at each charge that the defect held. A relaxation stops, often at its first step in the second functional, once it is predicted to gain under 4 meV more in the first or 8 meV in the second, and that gain is counted. One that runs out of steps may have up to 50 meV left. The size correction (after Kumagai and Oba) uses a static permittivity of 13.2 to 13.9 by axis.", "At a charge of 0 or above, the vacancy's holes can bond the anions around it in many ways. So further starting structures brought those anions together, or moved one towards the empty site. The most promising new structures, if any, were also relaxed in r²SCAN, and count where it finds them clearly lower. A still lower one isn't ruled out.", "The remaining notes are on the crystal's structure and ground state.", "The gap in r²SCAN is typically 20 to 30% too narrow, by our tests."], "caution": "Some of these results are doubtful; see the notes after them.", "structure": {"cell": {"a": 3.257, "c": 7.999}, "sites": [["Ca", "2d", "1/3", "2/3", 0.323], ["Mg", "1a", 0, 0, 0], ["O", "1b", 0, 0, 0.5], ["O", "2d", "1/3", "2/3", 0.8536]], "relaxed_in": "r²SCAN", "starting_structure": "a calculated one from the Open Quantum Materials Database"}, "values": {"host_band_gap_eV": 5.73, "stable_charges": null, "transition_levels": [{"charges": "0/-1", "above_valence_band_eV": null, "below_conduction_band_eV": null}, {"charges": "-1/-2", "above_valence_band_eV": 1.55, "below_conduction_band_eV": 4.18, "kind": "hole localised at the defect"}], "formation_energy_with_fermi_level_at_valence_band_top_eV": {"+2": 3.2, "0": null, "-1": 4.0, "-2": 5.55}, "formation_energy_with_fermi_level_in_mid_gap_eV": -0.18, "growth_for_these_energies": {"favours_the_defect": "most", "chemical_potentials_from_elements_at_0_K_eV": {"Ca": -5.34}, "in_equilibrium_with": ["the phases into which the crystal would decompose, in its place", "O₂ gas at 1000 K and 1 bar", "solid CaO from the Materials Project"]}, "opposite_growth": {"chemical_potentials_from_elements_at_0_K_eV": {"Ca": -0.49}, "in_equilibrium_with": ["the phases into which the crystal would decompose, in its place", "elemental Mg", "solid CaO from the Materials Project", "solid MgO from the Materials Project"], "adds_to_formation_energy_eV": 4.85}, "unpaired_electrons": {"-1": 1, "-2": 0}, "capture_of_a_carrier": {"charge_before": -1, "captures": "electron", "zero_phonon_line_eV": 4.18, "relaxation_energy_eV": 1.2, "mean_phonon_energy_meV": 54, "huang_rhys_factor": 22.2, "classical_barrier_to_nonradiative_capture_eV": 1.85, "emission_peak_if_radiative_eV": 2.98, "emission_width_at_300_K_eV": 0.68}}, "ground_state": {"method": "r²SCAN", "program": "our DFT code", "energy_above_hull_meV_per_atom": 80, "magnetic_order": "none"}, "notes_on_the_results": {"notes": ["Aligned by the mean electrostatic potential, HSE06's valence-band top lies 0.76 eV below r²SCAN's, and its conduction-band bottom 0.38 eV above r²SCAN's, whose gap is 4.59 eV with the supercell's settings. Unless it is said below, a deep level stays put while those edges move, so its depth changes by that edge's shift.", "The level (0/−1) isn't given: a further hole may well be held like the one before it, but this method can't show how deeply. At the level (−1/−2) the hole is localised on a single O (one with 2 Ca and 3 Mg neighbours). Its energy is taken from the orbital that it empties, in the distorted cell with that orbital filled, since r²SCAN would spread it out, and moves with the valence-band top from r²SCAN to HSE06.", "At a charge of −2, its 6 nearest O (at first 2.35 Å away) move about 0.15 Å outwards. At a charge of +2, one O atom nearby moves 2.0 Å, into the empty site, and then has 2 O at 1.50 Å. At a charge of −1 the defect has the localised hole. 77% of its orbital is on one O, with 12% in all on two more O nearby. The first O's 3 bonds to Mg, of 2.07 to 2.14 Å, lengthen by between 0.06 and 0.22 Å, and its 2 bonds to Ca, of 2.33 Å, lengthen by 0.15 Å.", "At a charge of 0 it or the atoms near it can rearrange, but the best such structure that was found misses being stable by 0.67 eV where it comes nearest: its 6 nearest O (at first 2.35 Å away) move by up to 0.3 Å outwards and 0.7 Å inwards, and two O have formed a bond of 1.56 Å.", "These energies put the crystal 80 meV per atom above its competing phases of other formulas, so it is taken as level with them, which narrows the chemical potentials' range or fixes them.", "At a charge of −1 the defect can capture an electron from the conduction-band bottom, which frees 4.18 eV. The atoms then move, by 1.7 amu^½ Å in mass-weighted distance, and give 1.20 eV to phonons, so the emission peaks at 2.98 eV. Of that relaxation, 0.48 eV is the correction for the cell's size, mostly for the ions' polarisation beyond it. The motion and its forces are only those within the cell. By the forces that set off that motion, the phonons' mean energy is 54 meV, and so the Huang–Rhys factor is 22. That makes the band 0.60 eV wide at half its height in the cold, and 0.68 eV at 300 K. The two states' parabolas cross 1.8 eV up, which is the classical barrier to capture without light. Any error in HSE06's gap passes into these energies. Stiff modes rule the phonons' mean energy, so the Huang–Rhys factor is a lower bound. In our tests in GaN, this method's emission peaks were 0.15 to 0.9 eV too low.", "Where this defect's charge is +3, +2 or +1, an atom has left its site, or a carrier lies some way off, so the defect has no clear centre. The size correction's point charge is then put at whichever of several places, among the defect's parts, makes the correction largest. One point charge describes so extended a defect only roughly, so those energies and their levels are less sure.", "These further numbers aren't settled. By r²SCAN's own states, at +4, +3, +2, +1, 0 and −2, without the trapped one, (+1/−2) lies 0.69 eV above the valence-band top.", "By this method a hole also traps itself in the perfect crystal, by 0.40 eV, so no more than the rest of its depth binds it to the defect. Whether a charge more positive than 0 is stable isn't known, since that turns on an energy that this method can't give.", "These numbers aren't settled, and are only for information. The charges that came out stable are +2, −1 and −2. With the Fermi level at the valence-band top, the formation energy came out at 3.23 eV at a charge of +3, 3.47 eV at +1 and 3.92 eV or less at 0. A bound isn't a run's energy, but that of the next charge with a weakly bound carrier added. Counted from the valence-band top, the runs put the level (+2/−1) at 0.27 eV.", "O₂ is taken as no richer than at 1000 K and 1 bar, and all else is at 0 K. With the Fermi level less than 2.96 eV below the conduction-band bottom its energy is below zero, so it would form until it had pushed the Fermi level back. No growth is in equilibrium with so unstable a crystal. Its own atoms' chemical potentials are on average 0.08 eV higher than those that are used, and one element's may be many times that, which would shift the formation energies, but not the levels.", "Only the nearest neighbours are listed, so longer bonds may be left out. HSE06 often makes so wide a gap too narrow, by a few tenths of an eV or, in the widest, by over 2 eV, so levels may lie further from one edge or both than is given, and one just inside the true gap may be missed. The edges' error also passes into the formation energies of charged states, and of those with a shallow or localised carrier."]}, "run_times": {"this_property": ["Our DFT code, r²SCAN single point (6 atoms, 144 k-points): 2 s on 4 vCPUs (Intel Xeon 6975P-C).", "Our DFT code, HSE06 single point with band energies (6 atoms, 72 k-points, bands at 1 k-point): 7 s on 16 vCPUs (AMD EPYC).", "Our DFT code, r²SCAN single point with band energies (6 atoms, 243 k-points, bands at 4 k-points): 4 s on 4 vCPUs (Intel Xeon 6975P-C).", "Our DFT code, r²SCAN DFPT Γ-point phonons, permittivity and Born charges with their ground state (6 atoms, 144 k-points, further k-points of its own for the field's response): 19 s on 4 vCPUs (AMD EPYC).", "pydefect, finite-size charge corrections, 36 runs: 2 to 3 s each on 4 vCPUs, summing to 81 s.", "Its runs, timed or not, include those on the perfect crystal, and any on an element, but not those behind its hull of competing phases."]}}